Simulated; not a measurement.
{"formula": "Cu3VTe2S2", "space_group": "Cmm2", "property": "Pockels effect", "method": {"name": "r²SCAN perturbation theory for χ⁽²⁾, the Raman tensors, the Born charges and the vibrations at Γ, in a clamped cell at 0 K and at low optical frequency", "program": "The DFT code, with our own scripts for combining those by Veithen, Gonze and Ghosez's formula", "known_error": "In our tests on three crystals whose gaps in r²SCAN are under 1.5 eV, CdSe's r was 0.9 times the measured one, GaAs's 1.4 times, and CuCl's had the wrong sign."}, "notes": ["r is in Voigt's notation, with x, y and z along a, b and c. Symmetry gives the entries that aren't listed, and all change sign in the inverted crystal.", "Each largest value is over all polarisations of the light and directions of the field. The field's sense, which isn't given, is the one that makes r positive, and its parts' signs follow that.", "A field E changes the refractive index n by −n³rE/2.", "Copper's filled 3d levels lie too high in r²SCAN, which often makes the gap far too narrow, so the electrons' response may be several times too large.", "The values leave out spin–orbit coupling.", "The remaining notes are on the crystal's structure and ground state.", "r²SCAN puts Cu's and Ag's filled d levels too high, so such a compound's gap is typically 0.6 to 1.1 eV too narrow, and can close."], "values": {"largest_r_pm_per_V": 1.45, "largest_n3r_pm_per_V": 36.4, "largest_n3r_over_the_permittivity_along_the_field_pm_per_V": 3.84, "of_the_largest_r": {"light_polarised": "at θ = 30° from z and φ = 0° from x", "field": "at θ = 47° from z and φ = 180° from x", "electrons_part_pm_per_V": 1.52, "ions_part_pm_per_V": -0.06, "clamped_permittivity_along_the_field": 9.43, "vibrations_that_give_most": [{"frequency_cm-1": 418, "part_pm_per_V": -0.22, "kinetic_energy": "60% on S and 38% on V"}, {"frequency_cm-1": 135, "part_pm_per_V": 0.14, "kinetic_energy": "69% on Te and 26% on Cu"}, {"frequency_cm-1": 158, "part_pm_per_V": 0.09, "kinetic_energy": "72% on Cu, 16% on Te and 11% on V"}]}, "of_the_largest_n3r": {"light_polarised": "at θ = 40° from z and φ = 0° from x", "field": "at θ = 58° from z and φ = 180° from x", "refractive_index": 2.949, "r_pm_per_V": 1.42, "electrons_part_pm_per_V": 1.39, "ions_part_pm_per_V": 0.03, "vibrations_that_give_most": [{"frequency_cm-1": 135, "part_pm_per_V": 0.2, "kinetic_energy": "69% on Te and 26% on Cu"}, {"frequency_cm-1": 418, "part_pm_per_V": -0.15, "kinetic_energy": "60% on S and 38% on V"}]}, "of_the_largest_n3r_over_the_permittivity": {"light_polarised": "at θ = 32° from z and φ = 0° from x", "field": "at θ = 38° from z and φ = 180° from x", "refractive_index": 2.911, "r_pm_per_V": 1.43, "electrons_part_pm_per_V": 1.46, "ions_part_pm_per_V": -0.03, "clamped_permittivity_along_the_field": 9.15, "vibrations_that_give_most": [{"frequency_cm-1": 418, "part_pm_per_V": -0.25, "kinetic_energy": "60% on S and 38% on V"}, {"frequency_cm-1": 135, "part_pm_per_V": 0.18, "kinetic_energy": "69% on Te and 26% on Cu"}]}, "r_pm_per_V": {"r33": 1.37, "r51": -1.23, "r42": -0.27, "r13": -0.13, "r23": -0.04}, "electrons_parts_pm_per_V": {"r33": 1.7, "r51": -1.31, "r42": 0.12, "r13": -1.07, "r23": 0.12}, "ions_parts_pm_per_V": {"r33": -0.34, "r51": 0.09, "r42": -0.39, "r13": 0.94, "r23": -0.15}, "refractive_indices_for_light_polarised": {"along a": 3.137, "along b": 2.882, "along c": 2.835}}, "structure": {"cell": {"a": 7.799, "b": 8.202, "c": 5.62}, "sites": [["Cu", "2a", 0, 0, 0], ["Cu", "4c", 0.25, 0.25, 0.4624], ["V", "2a", 0, 0, 0.4808], ["Te", "4d", 0.2679, 0, 0.7401], ["S", "4e", 0, 0.2193, 0.2539]], "relaxed_in": "r²SCAN", "starting_structure": "a calculated one, made by putting other elements into a structure from the Materials Project or the Crystallography Open Database and relaxing it with the learned potential PET-OMat"}, "ground_state": {"method": "r²SCAN", "program": "dft", "energy_above_hull_meV_per_atom": 5, "magnetic_order": "none"}, "notes_on_the_results": {"notes": ["The electrons' response keeps r²SCAN's own gap, which is about 0.7 eV on its k-mesh, though a mesh can miss the band edges. The cell is clamped, as above its acoustic resonances, so the part that a piezoelectric strain adds is left out."]}, "run_times": {"this_property": ["r²SCAN DFPT Raman tensors and χ⁽²⁾ with their ground state (8 atoms, 4×4×4 k-mesh, 6×6×6 k-mesh for the density and further k-points of its own for the field's response): 83 s on 16 vCPUs (AMD EPYC).", "r²SCAN DFPT Γ-point phonons, permittivity and Born charges with their ground state (8 atoms, 128 k-points, further k-points of its own for the field's response): 38 s on 16 vCPUs (AMD EPYC).", "Together these used 32 vCPU-minutes."]}}